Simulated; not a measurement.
{"formula": "ZrGaSb", "space_group": "Fdd2", "property": "plasma frequency and Fermi velocity", "method": {"name": "r²SCAN", "program": "The DFT code and BoltzTraP2 26.3.1", "known_error": "In our tests on 28 metals, its plasma frequencies missed the measured ones by 13% in the median and were mostly too high, most of all in the magnets Fe and FeSn, at 1.7 and 2.6 times the measured."}, "notes": ["BoltzTraP2 interpolated the bands from 280 irreducible k-points. The sums over the Fermi surface are at 300 K, without spin–orbit coupling. The plasma frequency is Drude's, unscreened. All electrons are taken to have one mean free path λ, which isn't calculated. Correlations that make electrons heavier are left out."], "values": {"plasma_frequency_eV": 4.47, "rms_fermi_velocity_1e5_m_per_s": 7.19, "resistivity_times_mean_free_path_1e-16_ohm_m2": 18.4, "lowest_plasma_frequency_eV": 4.37, "highest_plasma_frequency_eV": 4.64, "resistivity_times_mean_free_path_along_best_axis_1e-16_ohm_m2": 16.5, "resistivity_times_mean_free_path_along_worst_axis_1e-16_ohm_m2": 20.1}, "structure": {"cell": {"a": 5.493, "b": 9.614, "c": 9.335}, "sites": [["Zr", "8a", 0, 0, 0], ["Ga", "8a", 0, 0, 0.3269], ["Sb", "8a", 0, 0, 0.6613]], "relaxed_in": "r²SCAN", "starting_structure": "a calculated one from the Alexandria database"}, "ground_state": {"method": "r²SCAN", "program": "dft", "energy_above_hull_meV_per_atom": 90, "magnetic_order": "none"}, "notes_on_the_results": {"notes": ["The plasma frequency is 4.64 eV along a, 4.40 along b and 4.37 along c, with a root mean square of 4.47. On their own k-mesh, these sums have 0.30 states per eV and atom at the Fermi level.", "The resistivity times λ is 16.5 × 10⁻¹⁶ Ω m² along a, 19.0 along b and 20.1 along c, with a harmonic mean of 18.4."]}, "run_times": {"this_property": ["r²SCAN single point with band energies (6 atoms, 360 k-points, bands at 125 k-points): 25 s on 4 vCPUs (AMD EPYC).", "r²SCAN single point with band energies, 2 runs (6 atoms, 360 k-points): 13 s (bands at 280 k-points) and 14 s (bands at 320 k-points) on 16 vCPUs (AMD EPYC).", "BoltzTraP2, band interpolation and Boltzmann transport, 2 runs (6 atoms, 4 bands): 9 s (125 irreducible k-points) and 9 s (280 irreducible k-points) on 4 vCPUs (AMD EPYC).", "Together these used 10 vCPU-minutes."]}}